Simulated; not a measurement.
{"formula": "BiCoPaO5", "space_group": "C2/c", "property": "magnetic ordering temperature, exchange couplings and magnons", "method": {"name": "r²SCAN+U (U = 2.3 eV on Co) fit to collinear orders' energies, with a classical Monte Carlo", "program": "The DFT code and UppASD 6.0.2", "known_error": "On oxides and fluorides with a U it was mostly too low, and came within a quarter of the measured ordering temperature for 7 of 9 in our first test but only 1 of 11 in a second, where it gave 0.1 to 2 times the measured one, and it was far too high for a ferromagnetic iodide."}, "notes": ["The couplings are from the energies of collinear orders, with the relaxed crystal held. 16 runs were made, in cells of up to 32 atoms. The k-meshes have 20 to 45 points.", "The magnons are from linear spin-wave theory without anisotropy.", "The Curie–Weiss temperature is much rougher than an ordering temperature, and can have the wrong sign where couplings compete.", "A coupling's neighbours are the number of such pairs that an atom of its first site has, on average.", "With the same couplings, quantum spins S would have mean-field and Curie–Weiss temperatures (S + 1)/S times as large as these classical ones.", "With a U the couplings and magnons may still be too strong. Classical spins order too low, which can hide that in the temperature.", "The values leave out spin–orbit coupling.", "The remaining notes are on the crystal's structure and ground state.", "Few compounds of Pa have been made, so a missing competing phase is likelier than usual.", "In our tests on oxides, the gap in r²SCAN with a U missed measured ones by 0.5 eV on average, and was about as often too wide as too narrow.", "With spin–orbit coupling a gap in r²SCAN+U is usually too narrow, so it needn't be nearer the real one than the gap without.", "r²SCAN+U can choose the wrong magnetic order, or give one to a crystal that really has none."], "caution": "Some of these results are doubtful; see the notes after them.", "values": {"neel_temperature_K": 3.4, "mean_field_temperature_K": 6.7, "curie_weiss_temperature_K": -2.6, "model_keeps_the_order": true, "magnon_bandwidth_meV": 1.5, "fastest_magnon_speed_km_per_s": 0.57, "slowest_magnon_speed_km_per_s": 0.18, "mean_spins_with_what_they_induce_μB": {"Co": 3.0}, "chief_couplings": [{"pair": "Co–Co", "distance_Å": 4.32, "neighbours": 2, "spins": "opposed", "J_meV": -0.67}, {"pair": "Co–Co", "distance_Å": 5.39, "neighbours": 2, "spins": "parallel", "J_meV": 0.01}, {"pair": "Co–Co", "distance_Å": 6.02, "neighbours": 4, "spins": "opposed", "J_meV": 0.04}, {"pair": "Co–Co", "distance_Å": 7.26, "neighbours": 2, "spins": "parallel", "J_meV": 0.25}]}, "structure": {"cell": {"a": 6.903, "b": 9.861, "c": 7.783, "beta": 111.52}, "sites": [["Bi", "4e", 0, 0.3682, 0.25], ["Co", "4e", 0, 0.6892, 0.25], ["Pa", "4a", 0, 0, 0], ["O", "4e", 0, 0.0968, 0.25], ["O", "8f", 0.1365, 0.1819, 0.6449], ["O", "8f", 0.1611, 0.4528, 0.9241]], "relaxed_in": "r²SCAN+U (U = 2.3 eV on Co)", "starting_structure": "a calculated one from the Alexandria database"}, "ground_state": {"method": "r²SCAN+U", "program": "dft", "energy_above_hull_meV_per_atom": 164, "magnetic_order": "antiferromagnetic"}, "notes_on_the_results": {"notes": ["They are fitted to E = −Σ J e·e over pairs of unit vectors, so a positive J favours parallel spins. There are 7 couplings, out to 7.8 Å, which take in those of longer bonds. Of the couplings, 3 are too small to tell from none, and taken as none. The fit has no separate term for one bond within that reach, at 7.55 Å, so its coupling is either missing or taken in by others. The fit misses the energies by 0.01 meV per spin, where those energies span 1.9 meV per spin.", "All of one atom's couplings add up to: Co +1.72 meV. In such a sum each counts as positive where it favours this order. In the model, parallel spins lie 1.2 meV per spin above this order, with the structure held.", "In the model this order is stable against every small turn, so no spiral, canting or other order lies lower.", "The remaining notes are on the crystal's structure and ground state.", "The ground state's band edges weren't searched for again with spin–orbit coupling, so its gap with that may be too wide."]}, "run_times": {"this_property": ["r²SCAN+U single point, 14 runs (32 atoms, spin-polarised): from 28 s to 92 s (both of those: 24 k-points) on 16 vCPUs, summing to 12 min.", "r²SCAN+U single point, 2 runs (16 atoms, 45 k-points, spin-polarised): 46 to 67 s each on 4 vCPUs (Intel Xeon).", "UppASD, classical Heisenberg Monte Carlo temperature scan with the model's ground state and spin waves (4 spins and 20 couplings per cell, supercells of some thousands of spins): 25 s on 16 vCPUs (AMD EPYC).", "Together these used 3.5 vCPU-hours."]}}